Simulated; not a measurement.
{"formula": "K2Ba(CO3)2", "space_group": "R-3m", "property": "effective masses", "method": {"name": "r²SCAN without spin–orbit coupling or phonons, as the bare bands' conductivity masses, averaged over each edge's carriers at 300 K", "program": "The DFT code and BoltzTraP2 26.3.1", "known_error": "We have no test on bands as narrow as its holes', whose masses depend strongly on the functional, and whose real carriers often hop as small polarons, while in our tests the electrons' masses of 12 semiconductors were 8% off HSE06's."}, "notes": ["A carrier's mass is the harmonic mean over directions.", "The distance to the next band is the least at one k-point, among the states within 0.1 eV of the edge.", "The remaining notes are on the crystal's structure and ground state.", "The gap in r²SCAN is typically 20 to 30% too narrow, by our tests."], "structure": {"cell": {"a": 5.514, "c": 20.338}, "sites": [["K", "6c", 0, 0, 0.1978], ["Ba", "3a", 0, 0, 0], ["C", "6c", 0, 0, 0.424], ["O", "18h", 0.135, 0.865, 0.5761]], "relaxed_in": "r²SCAN", "starting_structure": "a calculated one, made by putting other elements into a structure from the Materials Project or the Crystallography Open Database and relaxing it with the learned potential PET-OMat"}, "values": {"electron_mass_mₑ": 0.75, "electron_masses_by_direction_mₑ": {"in the ab plane": 0.64, "along c": 1.1}, "electron_density_of_states_mass_mₑ": 0.76, "effective_density_of_conduction_states_at_300_K_per_cm3": 1.7e+19, "conduction_bottom_at": "Γ", "distance_to_the_next_conduction_band_eV": 1.81, "hole_mass_mₑ": 3.1, "hole_masses_by_direction_mₑ": {"in the ab plane": 2.2, "along c": 28}, "hole_density_of_states_mass_mₑ": 4.2, "effective_density_of_valence_states_at_300_K_per_cm3": 2.2e+20, "valence_top_at": "Γ", "distance_to_the_next_valence_band_eV": 0.04}, "ground_state": {"method": "r²SCAN", "program": "dft", "energy_above_hull_meV_per_atom": 36, "magnetic_order": "none"}, "run_times": {"this_property": ["r²SCAN single point with band energies, 3 runs (11 atoms, 4×4×4 k-mesh): from 7 s (bands at 40 k-points) to 14 s (bands at 78 k-points) on 4 vCPUs, summing to 29 s.", "r²SCAN single point with band energies, 2 runs (11 atoms, 4×4×4 k-mesh, bands at 320 k-points): 9 to 11 s each on 16 vCPUs (Intel Xeon).", "BoltzTraP2, band interpolation and Boltzmann transport (11 atoms, 3 bands, 162 irreducible k-points): 4 s on 4 vCPUs (AMD EPYC).", "Together these used 7.5 vCPU-minutes."]}}